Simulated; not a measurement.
{"formula": "CaNbF6", "space_group": "C2/m", "property": "electronic permittivity and Born charges", "method": {"name": "HSE06 perturbation theory, with the ions held, on the structure from r²SCAN, in its magnetic order", "program": "dft", "known_error": "In our tests of HSE06 on 15 magnetic insulators, beside four in which it gave no value or didn't finish, the electronic permittivity was typically 6% from the measured one, and no crystal's mean error was much over 10%, except in two compounds of Eu, whose values were 20 and 51% too high, but no tested crystal had a moment on a 4d or 5d metal."}, "notes": ["The indices and the reflectance, at normal incidence, hold well below the gap and above the vibrations, and the polarisability is by Clausius and Mossotti's relation. A single permittivity is a mean over directions, and the single index and the reflectance follow from the mean electronic permittivity. The principal indices are listed lowest first, and the birefringence is their spread.", "Tensors have x along a and y in the plane of a and b, and a Born tensor is that of the atom at its site's listed position, with a row for each direction of the field. An element's sites are numbered in the structure's order.", "The structure's stability wasn't tested in HSE06.", "The remaining notes are on the crystal's structure and ground state.", "r²SCAN can choose the wrong magnetic order, or give one to a crystal that really has none."], "caution": "Some of these results are doubtful; see the notes after them.", "structure": {"cell": {"a": 10.017, "b": 6.092, "c": 5.872, "beta": 122.55}, "sites": [["Ca", "2a", 0, 0, 0], ["Nb", "2d", 0, 0.5, 0.5], ["F", "4i", 0.2665, 0, 0.2531], ["F", "8j", 0.0006, 0.2624, 0.7312]], "relaxed_in": "r²SCAN", "starting_structure": "a calculated one, made by putting other elements into a structure from the Materials Project or the Crystallography Open Database and relaxing it with the learned potential PET-OMat"}, "values": {"electronic_permittivity": 1.92, "refractive_index": 1.38, "principal_refractive_indices": [1.379, 1.388, 1.388], "birefringence": 0.009, "reflectance_below_the_gap": 0.026, "electronic_polarisability_Å3_per_formula_unit": 8.45, "electronic_permittivity_tensor": [[1.9, 0, 0.01], [0, 1.93, 0], [0.01, 0, 1.92]], "born_charges_e": [{"site": "Ca", "mean": 2.64, "tensor": [[2.61, 0, 0], [0, 2.65, 0], [0.03, 0, 2.65]]}, {"site": "Nb", "mean": 4.35, "tensor": [[4.09, 0, 0.17], [0, 4.51, 0], [0.14, 0, 4.46]]}, {"site": "F1", "mean": -1.16, "tensor": [[-1.71, 0, -0.87], [0, -0.62, 0], [-0.82, 0, -1.16]]}, {"site": "F2", "mean": -1.17, "tensor": [[-0.82, -0.52, 0.39], [-0.48, -1.48, 0.7], [0.37, 0.72, -1.2]]}]}, "ground_state": {"method": "r²SCAN", "program": "dft", "energy_above_hull_meV_per_atom": 28, "magnetic_order": "ferromagnetic", "kind_of_order_is_decided_in_this_method": false}, "notes_on_the_results": {"notes": ["Where the gap without exact exchange is narrow or closed, as it is here, HSE06's electronic permittivity can be far off.", "The remaining notes are on the crystal's structure and ground state.", "The crystal's structure is within 0.1 Å of space group R-3m.", "The crystal's relaxation began in space group Fm-3m with 8 atoms in the primitive cell, and didn't keep that symmetry.", "The magnetic order is undecided, since the lowest states are too close to rank with confidence.", "The gap depends on the order: in r²SCAN and on the same k-points, another state, with opposed spins and no net moment, has a gap that is 0.07 eV wider.", "Without a U, the gap in r²SCAN of a compound with moments on an open d shell can be several times too narrow."]}, "run_times": {"this_property": ["HSE06 single point (8 atoms, 48 k-points, spin-polarised): 20 s on 16 vCPUs (AMD EPYC).", "HSE06 DFPT permittivity and Born charges with their ground state (8 atoms, 48 k-points, further k-points of its own for the field's response, spin-polarised): 96 s on 32 vCPUs (AMD EPYC).", "Together these used 57 vCPU-minutes."]}}